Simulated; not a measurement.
{"formula": "HgCr2Se4", "space_group": "Fd-3m", "property": "relaxed structure and ground state", "method": {"name": "revPBE", "program": "dft", "in_general": "The crystal is relaxed with density functional theory in a plane-wave PAW code, using revPBE, a GGA functional, with spin. DFT starts from a learned potential's guess (PET-MAD or PET-OMat) where that lies near the starting structure, and from the starting structure too where the guess goes far. A few collinear magnetic orders are tried wherever a moment survives, and the relaxation keeps the starting symmetry unless such an order lowers it. All this is at 0 K, for perfectly ordered crystals, without zero-point energy, spin–orbit coupling, a Hubbard U or long-range dispersion forces.", "caveats": ["The ground state's runs didn't search the filling of the open d or f shell, so a state of lower energy, perhaps with a gap, may have been missed."]}, "structure": {"origin_choice": 2, "cell": {"a": 10.987}, "sites": [["Hg", "8a", 0.125, 0.125, 0.125], ["Cr", "16d", 0.5, 0.5, 0.5], ["Se", "32e", 0.2667, 0.2667, 0.2667]], "relaxed_in": "revPBE", "starting_structure": "a calculated one from the Materials Project", "before_relaxation": {"space_group": "Fd-3m", "origin_choice": 2, "cell": {"a": 10.838}, "sites": [["Hg", "8a", 0.125, 0.125, 0.125], ["Cr", "16d", 0.5, 0.5, 0.5], ["Se", "32e", 0.2655, 0.2655, 0.2655]]}}, "values": {"volume_Å3_per_atom": 23.68, "density_g_per_cm3": 6.21, "formation_energy_eV_per_atom": -0.409, "band_gap_eV": 0.0, "magnetic_order": "ferromagnetic", "net_spin_moment_μB_per_formula_unit": 6.0, "largest_atomic_spin_moment_μB": 2.9}, "notes_on_the_results": {"notes": ["Relaxed HgCr₂Se₄: space group Fd-3m, 14 atoms in the primitive cell, 23.68 Å³ per atom, 6.21 g/cm³", "Neighbours: Hg has 4 Se at 2.70 Å [HgSe₄ tetrahedron]. Cr has 6 Se at 2.58 Å [CrSe₆ octahedron, angles 82 to 98°]. Se has 3 Cr at 2.58 Å and 1 Hg at 2.70 Å. The shortest Cr–Cr distance is 3.88 Å.", "Formation energy: −0.409 eV per atom, from fcc Hg (space group Fm-3m; revPBE puts this form 1 meV per atom lower than α-Hg), antiferromagnetic bcc Cr (space group Im-3m) and trigonal Se (space group P3_121).", "Magnetism: ferromagnetic, with a net moment of 6.00 μB per formula unit (μ₀M = 0.422 T). The moments within atomic spheres, whose radii are about 0.4 of each atom's shortest bond and so grow with it, are Cr 2.90, Se −0.10 μB.", "This is the lowest state found from six collinear starts. On the structure relaxed from parallel spins, rougher runs with fewer k-points give the states these energies in meV per Cr, by the share of Cr–Cr pairs that are opposed: parallel, 0; 1/4 at 3.88 Å and half at 6.73 Å, +18.0; 1/3 at 3.88 Å and 2/3 at 6.73 Å, +22; 2/3 at 3.88 Å and 1/3 at 6.73 Å, +55. With each relaxed and with the full k-points, the best other state lies 17.6 meV per Cr higher. The gap depends on that small lead: on the k-points of the final runs in revPBE, the opposed order at +17.6 meV per Cr has a gap of about 0.4 eV, where this one has none. The list leaves out further states, from +64 up.", "Band gap (revPBE): none, as the valence and conduction bands overlap, by at least 0.09 eV. The density of states at the Fermi level, averaged over about 0.1 eV, is under 0.02 per eV per atom. It is a half-metal: the majority spin has a gap of 0.34 eV, with the Fermi level 0.13 eV above the gap's lower edge."]}, "run_times": {"this_calculation": ["revPBE single point, 7 runs (14 atoms): from 4 s (5×5×5 k-mesh, light settings) to 4.1 min (8×8×8 k-mesh, spin-polarised) on 4 vCPUs, summing to 5.0 min.", "revPBE single point, 4 runs (28 atoms, spin-polarised): from 14 s (64 k-points, light settings) to 83 s (256 k-points) on 16 vCPUs, summing to 2.4 min.", "revPBE relaxation, 2 runs (spin-polarised): 16 s (14 atoms, 5×5×5 k-mesh, 5 steps) and 3.3 min (28 atoms, 256 k-points, 4 steps) on 16 vCPUs (Intel Xeon).", "revPBE single point with band energies, 3 runs (14 atoms, 8×8×8 k-mesh, spin-polarised): from 8 s (bands at 12 k-points) to 15 s (bands at 96 k-points) on 16 vCPUs (AMD EPYC), summing to 36 s.", "revPBE single point with band energies (14 atoms, 8×8×8 k-mesh, bands at 2 k-points, spin-polarised): 3.1 min on 4 vCPUs (Intel Xeon).", "Together these used 2.3 vCPU-hours."]}}